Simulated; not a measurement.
{"formula": "C12H16N2O12", "space_group": "P-1", "property": "electric field gradients and quadrupole couplings", "method": {"name": "r²SCAN+rVV10", "program": "dft", "known_error": "In our tests on 74 crystals, 83 quadrupole couplings of various elements lay typically 10% from the measured ones, and within 25% four times in five, though small ones can be far off."}, "notes": ["The gradients are for atoms at rest. Vzz is the tensor's principal value of largest size. A coupling is the size of eQVzz/h, for the isotope's tabulated quadrupole moment Q (Stone, IAEA, INDC(NDS)-0833, 2021). A site's number counts its element's sites in the structure's order.", "Our tests had no ²H, and no ¹⁴N in a molecule. Where water or a CH₃, NH₃ or NH₄ group turns, a measured coupling is an average, and can be far smaller.", "The remaining notes are on the crystal's structure and ground state.", "In a crystal of molecules, the gap in r²SCAN+rVV10 was typically 35 to 45% narrower than by G₀W₀ in our tests."], "caution": "Some of these results are doubtful; see the notes after them.", "values": {"sites": {"C1": {"Vzz_1e21_V_per_m2": 3.96, "asymmetry": 0.71}, "C2": {"Vzz_1e21_V_per_m2": 3.13, "asymmetry": 0.49}, "C3": {"Vzz_1e21_V_per_m2": 4.02, "asymmetry": 0.76}, "C4": {"Vzz_1e21_V_per_m2": 2.82, "asymmetry": 0.54}, "C5": {"Vzz_1e21_V_per_m2": 3.42, "asymmetry": 0.8}, "C6": {"Vzz_1e21_V_per_m2": 3.42, "asymmetry": 0.78}, "H1": {"Vzz_1e21_V_per_m2": 2.59, "asymmetry": 0.07, "isotope": "2H", "quadrupole_coupling_size_MHz": 0.179, "highest_NQR_line_MHz": 0.137}, "H2": {"Vzz_1e21_V_per_m2": 3.37, "asymmetry": 0.15, "isotope": "2H", "quadrupole_coupling_size_MHz": 0.233, "highest_NQR_line_MHz": 0.184}, "H3": {"Vzz_1e21_V_per_m2": 1.33, "asymmetry": 0.25, "isotope": "2H", "quadrupole_coupling_size_MHz": 0.092, "highest_NQR_line_MHz": 0.075}, "H4": {"Vzz_1e21_V_per_m2": 2.64, "asymmetry": 0.06, "isotope": "2H", "quadrupole_coupling_size_MHz": 0.183, "highest_NQR_line_MHz": 0.14}, "H5": {"Vzz_1e21_V_per_m2": 2.54, "asymmetry": 0.05, "isotope": "2H", "quadrupole_coupling_size_MHz": 0.176, "highest_NQR_line_MHz": 0.134}, "H6": {"Vzz_1e21_V_per_m2": 2.77, "asymmetry": 0.04, "isotope": "2H", "quadrupole_coupling_size_MHz": 0.191, "highest_NQR_line_MHz": 0.145}, "H7": {"Vzz_1e21_V_per_m2": 3.43, "asymmetry": 0.17, "isotope": "2H", "quadrupole_coupling_size_MHz": 0.237, "highest_NQR_line_MHz": 0.188}, "H8": {"Vzz_1e21_V_per_m2": 2.35, "asymmetry": 0.15, "isotope": "2H", "quadrupole_coupling_size_MHz": 0.162, "highest_NQR_line_MHz": 0.128}, "O1": {"Vzz_1e21_V_per_m2": 11.7, "asymmetry": 0.07, "isotope": "17O", "quadrupole_coupling_size_MHz": 7.25, "highest_NQR_line_MHz": 2.17}, "O2": {"Vzz_1e21_V_per_m2": -13.9, "asymmetry": 0.26, "isotope": "17O", "quadrupole_coupling_size_MHz": 8.6, "highest_NQR_line_MHz": 2.55}, "O3": {"Vzz_1e21_V_per_m2": -16.1, "asymmetry": 0.97, "isotope": "17O", "quadrupole_coupling_size_MHz": 9.97, "highest_NQR_line_MHz": 2.65}, "O4": {"Vzz_1e21_V_per_m2": -12.7, "asymmetry": 0.32, "isotope": "17O", "quadrupole_coupling_size_MHz": 7.88, "highest_NQR_line_MHz": 2.32}, "O5": {"Vzz_1e21_V_per_m2": 12.4, "asymmetry": 0.12, "isotope": "17O", "quadrupole_coupling_size_MHz": 7.68, "highest_NQR_line_MHz": 2.3}, "O6": {"Vzz_1e21_V_per_m2": -16.6, "asymmetry": 0.99, "isotope": "17O", "quadrupole_coupling_size_MHz": 10.3, "highest_NQR_line_MHz": 2.72}, "N": {"Vzz_1e21_V_per_m2": -8.59, "asymmetry": 0.46, "Vzz_axis": "at 59° to its shortest bond (to C)", "isotope": "14N", "quadrupole_coupling_size_MHz": 4.24, "highest_NQR_line_MHz": 3.67}}}, "structure": {"cell": {"a": 4.828, "b": 5.324, "c": 14.305, "alpha": 82.53, "beta": 81.22, "gamma": 87.04}, "sites": [["C", "2i", 0.0686, 0.1248, 0.2145], ["C", "2i", 0.0579, 0.2974, 0.3652], ["C", "2i", 0.2369, 0.3993, 0.4288], ["C", "2i", 0.2581, 0.2113, 0.2785], ["C", "2i", 0.3807, 0.7801, 0.0373], ["C", "2i", 0.4149, 0.121, 0.921], ["H", "2i", 0.0483, 0.8696, 0.5958], ["H", "2i", 0.0653, 0.3599, 0.6884], ["H", "2i", 0.0857, 0.8023, 0.9036], ["H", "2i", 0.2833, 0.6039, 0.0686], ["H", "2i", 0.3819, 0.0448, 0.3042], ["H", "2i", 0.3452, 0.2155, 0.8567], ["H", "2i", 0.4187, 0.5767, 0.7339], ["H", "2i", 0.5103, 0.2849, 0.5119], ["O", "2i", 0.0624, 0.2663, 0.1332], ["O", "2i", 0.075, 0.0614, 0.7587], ["O", "2i", 0.1474, 0.5241, 0.6627], ["O", "2i", 0.2559, 0.6272, 0.4316], ["O", "2i", 0.3731, 0.2184, 0.4749], ["O", "2i", 0.4277, 0.4077, 0.23], ["N", "2i", 0.2977, 0.9022, 0.9583]], "relaxed_in": "r²SCAN+rVV10", "starting_structure": "a measured one from the Crystallography Open Database"}, "ground_state": {"method": "r²SCAN+rVV10", "program": "dft", "energy_above_hull_meV_per_atom": 190, "magnetic_order": "none"}, "notes_on_the_results": {"notes": ["By Löwdin's projections, N's p orbital along the axis of Vzz holds 1.53 electrons, and the two across it 1.16 each on average. These counts move charge from anions to cations, so they compare only between sites with like neighbours, and to about 0.03 electron. In our tests such counts followed large changes of a gradient, but not always those of about 10%.", "Where the asymmetry is near 1, Vzz's sign and axis say little.", "The remaining notes are on the crystal's structure and ground state.", "Its volume ends 7% smaller than in the measured structure from which it began. The calculation leaves out thermal and zero-point expansion."]}, "run_times": {"this_property": ["r²SCAN+rVV10 single point with electric field gradients (42 atoms, 120 k-points): 18 s on 16 vCPUs (AMD EPYC).", "r²SCAN+rVV10 single point (42 atoms, 120 k-points): 23 s on 16 vCPUs (AMD EPYC).", "Together these used 11 vCPU-minutes."]}}